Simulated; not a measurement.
{"formula": "CaGaSi", "space_group": "I4_1md", "property": "Bader charges", "method": {"name": "r²SCAN, with Bader's analysis of the density", "program": "our DFT code", "known_error": "In our tests on over 100 crystals, our DFT code's and VASP's mean charges of an element differed by 0.01 e in the median, and by about 0.3 e at most, in perchlorates, where our DFT code's match a calculation with all the electrons."}, "notes": ["A Bader charge is not an oxidation state: in a salt it's usually smaller, and in an alloy it also counts how the atoms share the space.", "Our own script averages the atoms' charges, and gives any maximum of the density on a bond between two like atoms of a non-metal or metalloid to those atoms.", "Electrons between the atoms, as in an electride, count as an atom's unless the density has a maximum there."], "caution": "The crystal's structure or ground state is in some doubt; see the notes after the results.", "structure": {"cell": {"a": 4.198, "c": 14.387}, "sites": [["Ca", "4a", 0, 0, 0], ["Ga", "4a", 0, 0, 0.4168], ["Si", "4a", 0, 0, 0.5825]], "relaxed_in": "r²SCAN", "starting_structure": "a calculated one from the Alexandria database"}, "values": {"mean_charges_e": {"Ca": 1.37, "Ga": -0.48, "Si": -0.89}, "mean_basin_volumes_Å3": {"Ca": 14.2, "Ga": 23.0, "Si": 26.2}}, "ground_state": {"method": "r²SCAN", "program": "our DFT code", "energy_above_hull_meV_per_atom": 24, "magnetic_order": "none"}, "notes_on_the_results": {"notes": ["The remaining notes are on the crystal's structure and ground state.", "The crystal lies 24 meV per atom above another structure of this formula, one built by analogy with a form of CaGaGe, in space group P6_3/mmc."]}, "run_times": {"this_property": ["Our DFT code, r²SCAN single point with Bader charges (6 atoms, 800 k-points): 23 s on 4 vCPUs (Intel Xeon)."]}}